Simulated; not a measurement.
{"formula": "CuAsSe2", "space_group": "Pna2_1", "property": "electric field gradients and quadrupole couplings", "method": {"name": "r²SCAN", "program": "dft", "known_error": "In our tests on 74 crystals, 83 quadrupole couplings of various elements lay typically 10% from the measured ones, and within 25% four times in five, though small ones can be far off."}, "notes": ["The gradients are for atoms at rest. Vzz is the tensor's principal value of largest size. A coupling is the size of eQVzz/h, for the isotope's tabulated quadrupole moment Q (Stone, IAEA, INDC(NDS)-0833, 2021). A site's number counts its element's sites in the structure's order.", "The remaining notes are on the crystal's structure and ground state.", "r²SCAN puts Cu's and Ag's filled d levels too high, so such a compound's gap is typically 0.6 to 1.1 eV too narrow, and can close."], "caution": "Some of these results are doubtful; see the notes after them.", "structure": {"cell": {"a": 7.558, "b": 8.042, "c": 6.253}, "sites": [["Cu", "4a", 0.0472, 0.1302, 0], ["As", "4a", 0.1468, 0.6117, 0.0071], ["Se", "4a", 0.0299, 0.1482, 0.3808], ["Se", "4a", 0.1538, 0.6635, 0.3793]], "relaxed_in": "r²SCAN", "starting_structure": "a calculated one from the Alexandria database"}, "values": {"sites": {"Cu": {"Vzz_1e21_V_per_m2": -0.82, "asymmetry": 0.41, "Vzz_axis": "at 40° to its shortest bond (to Se)", "isotope": "63Cu", "quadrupole_coupling_size_MHz": 4.38, "highest_NQR_line_MHz": 2.25}, "As": {"Vzz_1e21_V_per_m2": -13.4, "asymmetry": 0.55, "isotope": "75As", "quadrupole_coupling_size_MHz": 101, "highest_NQR_line_MHz": 53.0}, "Se1": {"Vzz_1e21_V_per_m2": 26.1, "asymmetry": 0.87}, "Se2": {"Vzz_1e21_V_per_m2": 31.6, "asymmetry": 0.2}}}, "ground_state": {"method": "r²SCAN", "program": "dft", "energy_above_hull_meV_per_atom": 79, "magnetic_order": "none"}, "notes_on_the_results": {"notes": ["By Löwdin's projections, Cu's d orbitals hold 9.78 electrons, and dxy + dx²−y² − (dxz + dyz)/2 − dz² is −0.01, with z along the axis of Vzz. These counts move charge from anions to cations, so they compare only between sites with like neighbours, and to about 0.03 electron. A positive imbalance makes Vzz more positive, but uneven p orbitals, which aren't counted, often outweigh it.", "Where the asymmetry is near 1, Vzz's sign and axis say little.", "The remaining notes are on the crystal's structure and ground state.", "Another structure of this formula, one built by analogy with a form of CuSbSe₂, in space group Pnma, lies 49 meV per atom below the crystal."]}, "run_times": {"this_property": ["r²SCAN single point with electric field gradients (16 atoms, 120 k-points): 43 s on 4 vCPUs (AMD EPYC).", "r²SCAN single point (16 atoms, 120 k-points): 1.9 min on 4 vCPUs (Intel Xeon).", "Together these used 11 vCPU-minutes."]}}